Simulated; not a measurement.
{"formula": "Ba2Pd(PO4)2", "space_group": "C2/m", "property": "dielectric response", "method": {"name": "r²SCAN perturbation theory, at 0 K", "program": "dft", "known_error": "In our tests against measurements, in r²SCAN, electronic permittivities under 5, in transition metals' compounds, were typically 10% off (4 crystals), and static ones under 20 were 4% off (85, mostly measured at room temperature)."}, "notes": ["The indices and the reflectance, at normal incidence, hold well below the gap and above the vibrations, and the polarisability is by Clausius and Mossotti's relation. A single permittivity is a mean over directions, and the single index and the reflectance follow from the mean electronic permittivity. The principal indices are listed lowest first, and the birefringence is their spread.", "Tensors have x along a and y in the plane of a and b, and a Born tensor is that of the atom at its site's listed position, with a row for each direction of the field. An element's sites are numbered in the structure's order.", "The listed frequencies are harmonic, at Γ and transverse, with each degenerate set given once. Stability away from Γ wasn't calculated.", "The remaining notes are on the crystal's structure and ground state.", "In our tests on compounds of Rh, Ir, Pd, Pt or Au with oxygen or a halogen, the gap in r²SCAN was typically 30 to 50% narrower than HSE06's, which may itself be too wide."], "structure": {"cell": {"a": 12.248, "b": 5.196, "c": 6.91, "beta": 104.83}, "sites": [["Ba", "4i", 0.3283, 0, 0.2865], ["Pd", "2a", 0, 0, 0], ["P", "4i", 0.3644, 0, 0.7948], ["O", "4i", 0.2446, 0, 0.6555], ["O", "4i", 0.453, 0, 0.6777], ["O", "8j", 0.1274, 0.2597, 0.0649]], "relaxed_in": "r²SCAN", "starting_structure": "a calculated one, made by putting other elements into a structure from the Materials Project or the Crystallography Open Database and relaxing it with the learned potential PET-OMat"}, "values": {"static_permittivity": 6.8, "electronic_permittivity": 3.01, "ionic_permittivity": 3.79, "refractive_index": 1.73, "principal_refractive_indices": [1.64, 1.758, 1.799], "birefringence": 0.159, "reflectance_below_the_gap": 0.072, "electronic_polarisability_Å3_per_formula_unit": 20.3, "static_permittivity_tensor": [[6.19, 0, -0.09], [0, 7.34, 0], [-0.09, 0, 6.87]], "electronic_permittivity_tensor": [[2.98, 0, 0.18], [0, 3.24, 0], [0.18, 0, 2.8]], "born_charges_e": [{"site": "Ba", "mean": 2.7, "tensor": [[2.95, 0, -0.05], [0, 2.35, 0], [-0.05, 0, 2.79]]}, {"site": "Pd", "mean": 1.68, "tensor": [[1.78, 0, 0.68], [0, 2.84, 0], [0.85, 0, 0.43]]}, {"site": "P", "mean": 3.45, "tensor": [[2.67, 0, 0.54], [0, 4.31, 0], [-0.28, 0, 3.37]]}, {"site": "O1", "mean": -1.81, "tensor": [[-1.82, 0, -0.58], [0, -1.85, 0], [-0.34, 0, -1.77]]}, {"site": "O2", "mean": -1.67, "tensor": [[-2.1, 0, 0.18], [0, -1.08, 0], [0.43, 0, -1.83]]}, {"site": "O3", "mean": -1.75, "tensor": [[-1.29, -0.41, -0.21], [-0.37, -2.57, -0.78], [-0.09, -0.6, -1.39]]}], "infrared_active_frequencies_cm-1": [113, 114, 118, 170, 177, 203, 212, 314, 334, 434, 474, 533, 564, 635, 904, 928, 1010, 1109], "permittivity_that_each_adds": [0.52, 0.36, 0.64, 0.11, 0.62, 0.01, 0.37, 0.34, 0.06, 0.01, 0.08, 0.1, 0.04, 0.05, 0.26, 0.03, 0.11, 0.08], "other_optical_frequencies_cm-1": [74, 86, 104, 126, 140, 163, 203, 271, 277, 402, 460, 552, 557, 621, 929, 938, 1046, 1128], "highest_polar_longitudinal_frequency_cm-1": 1159}, "ground_state": {"method": "r²SCAN", "program": "dft", "energy_above_hull_meV_per_atom": 6, "magnetic_order": "none"}, "notes_on_the_results": {"notes": ["Of the 3.79 that the ions add to the mean permittivity, 0.64 comes from the vibration at 118 cm⁻¹ (kinetic energy 43% Ba, 36% Pd and 18% O), 0.62 from that at 177 cm⁻¹ (54% O, 22% Ba and 14% P) and 0.52 from that at 113 cm⁻¹ (50% Ba, 27% Pd and 15% O). The polar vibrations' mean frequency, weighted by what each adds and taken over inverse squares, is 158 cm⁻¹.", "The lowest optical vibration's kinetic energy is 81% Ba and 14% O, and the highest one's 58% O and 42% P.", "The structure's symmetry forbids piezoelectricity."]}, "run_times": {"this_property": ["r²SCAN DFPT Γ-point phonons, permittivity and Born charges with their ground state (13 atoms, 72 k-points, 192-point k-mesh for the field's response in a reduced basis): 7.8 min on 16 vCPUs (Intel Xeon)."]}}